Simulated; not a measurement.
{"formula": "Y8Sn5Ge", "space_group": "I-4", "property": "Bader charges", "method": {"name": "r²SCAN, with Bader's analysis of the density", "program": "our DFT code", "known_error": "In our tests on over 100 crystals, our DFT code's and VASP's mean charges of an element differed by 0.01 e in the median, and by about 0.3 e at most, in perchlorates, where our DFT code's match a calculation with all the electrons."}, "notes": ["A Bader charge is not an oxidation state: in a salt it's usually smaller, and in an alloy it also counts how the atoms share the space.", "Our own script averages the atoms' charges, and gives any maximum of the density on a bond between two like atoms of a non-metal or metalloid to those atoms.", "Electrons between the atoms, as in an electride, count as an atom's unless the density has a maximum there.", "The values leave out spin–orbit coupling."], "values": {"mean_charges_e": {"Y": 1.57, "Sn": -2.08, "Ge": -2.17}, "mean_basin_volumes_Å3": {"Y": 18.1, "Sn": 42.2, "Ge": 37.4}}, "structure": {"cell": {"a": 9.203, "c": 9.278}, "sites": [["Y", "8g", 0.0673, 0.1901, 0.3039], ["Y", "8g", 0.0704, 0.3217, 0.9478], ["Sn", "2a", 0, 0, 0], ["Sn", "8g", 0.1228, 0.2499, 0.6263], ["Ge", "2c", 0, 0.5, 0.25]], "relaxed_in": "r²SCAN", "starting_structure": "a calculated one from the Alexandria database"}, "ground_state": {"method": "r²SCAN", "program": "our DFT code", "energy_above_hull_meV_per_atom": 11, "magnetic_order": "none"}, "run_times": {"this_property": ["Our DFT code, r²SCAN single point with Bader charges (14 atoms, 256 k-points): 19 s on 16 vCPUs (AMD EPYC)."]}}